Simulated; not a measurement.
{"formula": "SrMg2Sb2", "space_group": "P-3m1", "property": "Bader charges", "method": {"name": "r²SCAN+rVV10, with Bader's analysis of the density", "program": "our DFT code", "known_error": "In our tests on over 100 crystals, our DFT code's and VASP's mean charges of an element differed by 0.01 e in the median, and by about 0.3 e at most, in perchlorates, where our DFT code's match a calculation with all the electrons."}, "notes": ["A Bader charge is not an oxidation state: in a salt it's usually smaller, and in an alloy it also counts how the atoms share the space.", "Our own script averages the atoms' charges, and gives any maximum of the density on a bond between two like atoms of a non-metal or metalloid to those atoms.", "The values leave out spin–orbit coupling.", "The remaining notes are on the crystal's structure and ground state.", "The gap in r²SCAN+rVV10 is typically 20 to 30% too narrow, by our tests.", "With spin–orbit coupling a gap in r²SCAN+rVV10 is usually too narrow, so it needn't be nearer the real one than the gap without."], "structure": {"cell": {"a": 4.709, "c": 7.818}, "sites": [["Sr", "1a", 0, 0, 0], ["Mg", "2d", "1/3", "2/3", 0.3723], ["Sb", "2d", "1/3", "2/3", 0.7429]], "relaxed_in": "r²SCAN+rVV10", "starting_structure": "a measured one from the Crystallography Open Database"}, "values": {"mean_charges_e": {"Sr": 1.44, "Mg": 1.56, "Sb": -2.27}, "mean_basin_volumes_Å3": {"Sr": 20.9, "Mg": 7.7, "Sb": 56.9}}, "ground_state": {"method": "r²SCAN+rVV10", "program": "our DFT code", "energy_above_hull_meV_per_atom": 0, "magnetic_order": "none"}, "run_times": {"this_property": ["Our DFT code, r²SCAN+rVV10 single point with Bader charges (5 atoms, 288 k-points): 5 s on 4 vCPUs (AMD EPYC)."]}}